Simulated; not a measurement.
{"material": "amorphous SiO₂/largely crystalline HfO₂ with an oxide layer of 75% Pb and 25% Cs", "family": "dipole layers between amorphous silica and largely crystalline hafnia", "design": {"dopant": "Cs", "codopant": "Pb", "share": 75}, "added_cations_1e14_per_cm2": {"Cs": 1.81, "Pb": 5.44}, "method": "Learned potentials made this structure. NEP89 quenched the two films, and PET-MAD relaxed them, and then, with every mass set to 25 u, melted the middle of the stack at 5000 K, held it at 3200 K for 4.5 ps, cooled it to 1400 K in 9 ps and then to 100 K, and relaxed it. r²SCAN at 500 eV (PAW, Γ point, dipole correction) then relaxed it for up to 12 steps, towards 0.12 eV/Å. Atoms tagged 0 stayed where the potentials put them, and those tagged 2 moved as one body. The undoped stacks' and crystalline oxides' values were calculated beforehand in the DFT code, with the same PAW files. A threshold shift is the vacuum step of a blank, which is the same stack with a layer of HfO₂, less this stack's.", "check_against_measurements": "This method missed its check: for six elements, differences between mean shifts were 0.32 V off, where 0.25 was allowed and predicting no change gives 0.44. That supports a large change's direction, and not its size. The other quantities are unchecked. No measured shift was compared for Cs. No measured shift was compared for Pb.", "limits": "There is no silicon channel, gate metal or fixed charge, and the layer was put at the interface by hand. The potentials have no explicit long-range electrostatics. PET-MAD's energies favour large dipoles more than r²SCAN's do, so it probably exaggerates differences between layers. The slab's free faces can set its gap. The melt's height is fixed by an assumed volume for each oxide, which the added thickness mostly repeats.", "note": "This is one small glass. Its step scatters from glass to glass by 0.6 to 1.2 V, depending on the layer, so only the mean of many is a prediction. A state's shares are as the DFT code divides it among the atoms, and another division would give other shares.", "zero_of_the_shifts": "The blank only adds HfO₂ to HfO₂, which should shift nothing, yet its vacuum step lies 0.26 ± 0.05 V from that of the stack with no layer, for an unknown cause. So the zero of these shifts is unsure by about that much, and those from the blank were mostly more negative than the measured ones.", "threshold_shift_of_all_cells_V": {"mean": -1.32, "standard_error": 0.08, "cells": 127, "mean_from_the_stack_with_no_layer": -1.052}, "r2SCAN": {"vacuum_step_hafnia_less_silica_eV": 1.504, "slab_gap_eV": 2.582, "highest_filled_state_shares": {"O": 0.95, "Si": 0.0, "Hf": 0.04, "Pb": 0.01, "Cs": 0.0}, "lowest_empty_state_shares": {"O": 0.37, "Si": 0.03, "Hf": 0.01, "Pb": 0.49, "Cs": 0.1}, "threshold_shift_V": -2.238, "largest_force_left_eV_per_angstrom": 0.057, "dopants": {"Cs": {"effective_coordination_number": 5.14, "oxygen_bond_angstrom": 3.146, "share_of_its_oxygens_on_Si": 0.92, "share_of_its_oxygens_on_Hf": 0.17}, "Pb": {"effective_coordination_number": 3.21, "oxygen_bond_angstrom": 2.283, "share_of_its_oxygens_on_Si": 0.31, "share_of_its_oxygens_on_Hf": 0.75}}, "Si_O_Si_bridges": 44, "oxygens_on_one_Si": 8, "O_O_bonds": 0}, "structure_from_the_learned_potentials": {"cell_angstrom": [10.5, 10.5, 30.0], "elements": "O O Si O O O O O O O Si O O O Si Si O O Si Si O O Si Si O O Si O Si Si O Si Si Si Si Si O Si Si O Si O Si O O O O O Si O O O O O O Si O O O O O O O Si O O Si O O O O O O Hf Hf Hf O O O Hf O O O O O Hf O O O Hf Hf Hf O O O Hf O O O O O Hf O O O O O O O Hf O O O O Hf O Hf O O Hf Hf O O O Hf O O O O O Hf O Hf Hf Hf Hf O Hf O O O Hf O Hf O Pb O Pb O Pb O Pb O Cs Pb O O Cs Pb", "tags": "101000101101001011110110100000111000111111111010111100001000001000010111221122212111221111121222212112122121221211111212211122222221111211122221111111111111111", "positions_angstrom": [[8.432, 8.95, 10.03], [10.096, 2.97, 6.132], [1.123, 9.578, 11.234], [10.276, 7.886, 8.255], [8.275, 9.634, 7.612], [0.673, 5.413, 7.374], [6.499, 3.78, 11.006], [6.567, 9.819, 5.467], [1.047, 6.451, 9.815], [0.846, 0.529, 11.899], [7.968, 6.648, 6.481], [0.356, 3.703, 15.451], [10.433, 0.871, 7.677], [6.603, 4.826, 8.473], [6.435, 7.135, 12.072], [10.237, 1.318, 6.122], [1.898, 2.822, 13.33], [9.979, 1.991, 13.571], [5.251, 2.143, 14.755], [1.946, 5.327, 10.52], [8.426, 7.992, 5.625], [3.926, 4.314, 12.826], [0.793, 2.499, 14.484], [3.906, 7.888, 8.031], [2.973, 6.317, 11.325], [9.047, 0.356, 5.498], [1.273, 0.52, 8.508], [5.052, 3.951, 6.652], [8.095, 9.594, 5.999], [8.754, 8.41, 8.564], [6.521, 6.053, 13.256], [3.624, 7.809, 11.132], [3.074, 2.769, 9.661], [2.573, 0.771, 5.968], [4.541, 2.48, 7.102], [5.128, 10.182, 6.132], [2.508, 8.884, 11.673], [9.934, 1.311, 12.113], [8.804, 9.078, 11.59], [8.671, 4.958, 10.401], [7.022, 4.964, 10.055], [4.982, 7.917, 12.034], [3.404, 2.815, 12.725], [2.847, 4.373, 9.574], [4.433, 1.714, 13.382], [2.347, 10.496, 7.403], [7.68, 8.211, 12.356], [4.578, 6.407, 7.882], [9.819, 3.825, 10.168], [0.708, 4.31, 10.948], [6.594, 6.453, 10.607], [9.54, 2.389, 10.936], [7.896, 7.128, 8.05], [5.435, 1.147, 6.814], [3.135, 2.264, 6.306], [9.962, 4.317, 7.094], [8.754, 0.154, 12.03], [4.354, 2.448, 8.709], [2.32, 7.533, 7.792], [6.473, 6.124, 6.124], [8.878, 5.3, 6.371], [1.109, 0.936, 5.287], [4.029, 8.291, 9.617], [0.96, 6.769, 8.268], [9.624, 3.639, 8.541], [4.681, 8.892, 7.017], [5.628, 5.337, 7.275], [1.787, 1.92, 9.158], [3.78, 10.468, 5.208], [10.37, 8.621, 11.745], [3.376, 2.305, 11.162], [1.073, 9.879, 9.638], [5.762, 5.662, 22.781], [7.017, 2.16, 24.363], [5.793, 5.609, 20.419], [5.714, 2.073, 20.48], [8.485, 5.664, 22.968], [5.763, 2.16, 22.78], [5.725, 0.411, 24.737], [10.286, 3.705, 17.58], [5.723, 7.416, 24.737], [3.963, 2.129, 19.142], [8.571, 4.262, 16.876], [10.108, 7.509, 21.115], [0.47, 3.912, 24.729], [9.601, 7.412, 23.256], [1.68, 0.54, 17.962], [9.709, 0.434, 21.105], [9.532, 3.766, 21.196], [0.622, 9.27, 20.619], [6.152, 10.429, 17.103], [7.019, 9.158, 24.363], [7.062, 0.59, 20.942], [3.237, 2.163, 22.977], [5.766, 9.157, 22.779], [9.6, 3.912, 23.255], [0.471, 0.411, 24.73], [4.114, 2.84, 15.692], [8.487, 9.161, 22.969], [10.384, 5.306, 18.707], [4.531, 3.86, 21.137], [4.349, 7.415, 23.267], [6.253, 8.508, 16.697], [8.167, 7.41, 24.786], [2.912, 3.912, 24.789], [5.088, 7.44, 21.1], [5.724, 3.914, 24.738], [8.305, 0.065, 17.261], [8.164, 3.912, 24.781], [1.762, 9.161, 24.362], [6.635, 3.735, 19.792], [0.47, 7.412, 24.73], [6.152, 6.226, 18.342], [7.496, 9.028, 19.49], [3.213, 10.49, 19.282], [2.259, 8.768, 19.656], [0.389, 2.172, 20.689], [0.513, 5.656, 22.773], [4.896, 9.295, 18.95], [1.763, 5.66, 24.361], [7.019, 5.662, 24.362], [4.484, 0.309, 21.042], [9.823, 2.174, 18.864], [3.977, 5.631, 19.299], [9.6, 0.413, 23.257], [3.235, 9.164, 22.977], [2.911, 0.412, 24.792], [3.236, 5.664, 22.975], [0.51, 2.16, 22.775], [8.166, 0.41, 24.784], [4.351, 0.413, 23.268], [1.989, 3.479, 17.781], [8.403, 0.378, 19.347], [3.095, 3.916, 19.534], [5.923, 9.263, 20.697], [4.352, 3.914, 23.266], [6.116, 0.957, 15.357], [2.76, 1.819, 16.869], [4.118, 0.379, 17.172], [0.512, 9.157, 22.775], [8.483, 2.161, 22.968], [1.764, 2.161, 24.361], [2.909, 7.412, 24.79], [9.649, 5.641, 20.512], [1.404, 1.335, 15.419], [7.919, 7.473, 17.919], [7.797, 6.128, 20.288], [6.548, 3.869, 17.546], [6.174, 3.461, 14.407], [4.311, 7.407, 17.735], [10.029, 9.543, 18.983], [10.496, 9.907, 16.888], [1.736, 0.64, 20.632], [6.046, 0.774, 10.532], [4.708, 5.24, 14.584], [6.556, 1.297, 18.639], [1.58, 3.747, 20.661], [10.064, 6.424, 14.753], [7.682, 4.034, 12.942]]}, "structure_after_r2SCAN": {"cell_angstrom": [10.5, 10.5, 30.0], "elements": "O O Si O O O O O O O Si O O O Si Si O O Si Si O O Si Si O O Si O Si Si O Si Si Si Si Si O Si Si O Si O Si O O O O O Si O O O O O O Si O O O O O O O Si O O Si O O O O O O Hf Hf Hf O O O Hf O O O O O Hf O O O Hf Hf Hf O O O Hf O O O O O Hf O O O O O O O Hf O O O O Hf O Hf O O Hf Hf O O O Hf O O O O O Hf O Hf Hf Hf Hf O Hf O O O Hf O Hf O Pb O Pb O Pb O Pb O Cs Pb O O Cs Pb", "tags": "101000101101001011110110100000111000111111111010111100001000001000010111221122212111221111121222212112122121221211111212211122222221111211122221111111111111111", "positions_angstrom": [[8.4, 8.914, 10.022], [10.096, 2.97, 6.132], [1.093, 9.591, 11.246], [10.276, 7.886, 8.255], [8.275, 9.634, 7.612], [0.673, 5.413, 7.374], [6.404, 3.735, 10.987], [6.567, 9.819, 5.467], [1.052, 6.442, 9.807], [0.783, 0.524, 11.924], [7.968, 6.648, 6.481], [0.072, 3.698, 15.447], [10.433, 0.871, 7.677], [6.603, 4.826, 8.473], [6.39, 7.098, 12.093], [10.237, 1.318, 6.122], [1.643, 2.793, 13.31], [9.776, 1.948, 13.574], [4.972, 2.097, 14.777], [1.937, 5.324, 10.549], [8.426, 7.992, 5.625], [3.656, 4.284, 12.782], [0.566, 2.496, 14.515], [3.906, 7.888, 8.031], [2.954, 6.357, 11.318], [9.047, 0.356, 5.498], [1.273, 0.52, 8.508], [5.052, 3.951, 6.652], [8.095, 9.594, 5.999], [8.754, 8.41, 8.564], [6.421, 6.024, 13.28], [3.61, 7.838, 11.128], [3.058, 2.772, 9.655], [2.573, 0.771, 5.968], [4.541, 2.48, 7.102], [5.128, 10.182, 6.132], [2.513, 8.941, 11.644], [9.857, 1.291, 12.115], [8.778, 9.037, 11.583], [8.614, 4.912, 10.419], [6.97, 4.923, 10.079], [4.971, 7.944, 12.016], [3.151, 2.773, 12.73], [2.842, 4.377, 9.592], [4.156, 1.665, 13.399], [2.347, 10.496, 7.403], [7.663, 8.156, 12.346], [4.578, 6.407, 7.882], [9.786, 3.812, 10.182], [0.677, 4.319, 10.936], [6.539, 6.412, 10.623], [9.521, 2.366, 10.917], [7.896, 7.128, 8.05], [5.435, 1.147, 6.814], [3.135, 2.264, 6.306], [9.962, 4.317, 7.094], [8.698, 0.114, 11.994], [4.354, 2.448, 8.709], [2.32, 7.533, 7.792], [6.473, 6.124, 6.124], [8.878, 5.3, 6.371], [1.109, 0.936, 5.287], [4.023, 8.311, 9.605], [0.96, 6.769, 8.268], [9.624, 3.639, 8.541], [4.681, 8.892, 7.017], [5.628, 5.337, 7.275], [1.782, 1.947, 9.084], [3.78, 10.468, 5.208], [10.353, 8.606, 11.71], [3.232, 2.259, 11.156], [1.067, 9.902, 9.644], [5.41, 5.612, 22.826], [6.664, 2.11, 24.407], [5.439, 5.563, 20.486], [5.369, 2.026, 20.522], [8.133, 5.614, 23.012], [5.41, 2.11, 22.825], [5.372, 0.361, 24.782], [9.985, 3.643, 17.641], [5.371, 7.367, 24.781], [3.604, 2.088, 19.117], [8.27, 4.171, 16.885], [9.757, 7.463, 21.137], [0.118, 3.862, 24.773], [9.249, 7.362, 23.3], [1.36, 0.538, 17.98], [9.364, 0.385, 21.14], [9.19, 3.705, 21.233], [0.269, 9.214, 20.673], [5.847, 10.38, 17.146], [6.667, 9.109, 24.407], [6.721, 0.56, 20.984], [2.885, 2.113, 23.021], [5.413, 9.107, 22.823], [9.247, 3.862, 23.299], [0.118, 0.362, 24.774], [3.83, 2.851, 15.667], [8.134, 9.111, 23.013], [10.023, 5.237, 18.763], [4.188, 3.804, 21.16], [3.997, 7.365, 23.311], [5.955, 8.461, 16.752], [7.814, 7.36, 24.83], [2.559, 3.862, 24.833], [4.762, 7.399, 21.117], [5.371, 3.864, 24.782], [7.991, 0.042, 17.304], [7.812, 3.862, 24.825], [1.409, 9.111, 24.407], [6.293, 3.686, 19.814], [0.117, 7.362, 24.774], [5.806, 6.17, 18.39], [7.153, 8.998, 19.538], [2.85, 10.432, 19.339], [1.893, 8.72, 19.67], [0.047, 2.129, 20.755], [0.16, 5.606, 22.817], [4.555, 9.245, 18.984], [1.411, 5.61, 24.406], [6.666, 5.612, 24.406], [4.138, 0.272, 21.062], [9.501, 2.125, 18.903], [3.627, 5.602, 19.344], [9.248, 0.363, 23.301], [2.882, 9.115, 23.021], [2.558, 0.363, 24.836], [2.883, 5.614, 23.02], [0.157, 2.11, 22.819], [7.814, 0.361, 24.828], [3.998, 0.363, 23.312], [1.664, 3.475, 17.796], [8.073, 0.351, 19.4], [2.757, 3.883, 19.565], [5.576, 9.228, 20.748], [3.999, 3.865, 23.31], [5.834, 0.913, 15.368], [2.507, 1.797, 16.948], [3.83, 0.337, 17.154], [0.159, 9.107, 22.819], [8.13, 2.111, 23.013], [1.411, 2.112, 24.405], [2.557, 7.362, 24.834], [9.301, 5.586, 20.581], [1.187, 1.339, 15.436], [7.594, 7.414, 18.047], [7.449, 6.075, 20.328], [6.235, 3.829, 17.602], [5.903, 3.397, 14.354], [3.989, 7.367, 17.781], [9.693, 9.507, 19.022], [10.166, 9.892, 16.951], [1.392, 0.584, 20.669], [5.842, 0.7, 10.943], [4.438, 5.153, 14.61], [6.215, 1.258, 18.676], [1.244, 3.692, 20.682], [9.457, 6.357, 15.096], [7.505, 3.97, 13.015]]}, "run_times": ["melt and quench of 2 cells with the learned potential PET-MAD, 64 runs (159 atoms): 3,173 to 6,071 s each on 4 vCPUs (AMD EPYC).", "r²SCAN relaxation, 127 runs (159 atoms): 117 to 1,198 s each on 16 vCPUs (AMD EPYC, Intel Xeon).", "HSE06 single point, 4 runs (159 atoms): 474 to 796 s each on 16 vCPUs (AMD EPYC, Intel Xeon)."]}